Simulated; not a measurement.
{"formula": "MgZnTe2", "space_group": "I-42d", "property": "piezoelectric response", "method": {"name": "r²SCAN+rVV10, from the Berry phases and stresses of strained cells, the Born charges and the vibrations at Γ, at 0 K, with the response to a field in r²SCAN", "program": "dft", "known_error": "In our tests of r²SCAN on three crystals like wurtzite, d₃₃ was 2 to 20% from the measured one, and a soft crystal's coefficients, or those whose electrons' and atoms' parts largely cancel, can be much further off."}, "notes": ["The coefficients are the independent ones of one domain, in Voigt's notation, with x along a and y in the plane of a and b. e is for a held strain, and d for a free crystal.", "The values leave out spin–orbit coupling.", "The remaining notes are on the crystal's structure and ground state.", "The gap in r²SCAN+rVV10 is typically 20 to 30% too narrow, by our tests.", "With spin–orbit coupling a gap in r²SCAN+rVV10 is usually too narrow, so it needn't be nearer the real one than the gap without."], "caution": "Some of these results are doubtful; see the notes after them.", "values": {"largest_longitudinal_e_C_per_m2": 0.07, "largest_longitudinal_d_pC_per_N": 1.3, "largest_shear_d_pC_per_N": 2.7, "size_of_hydrostatic_d_pC_per_N": 0.0, "largest_longitudinal_g_mV_m_per_N": 17.5, "largest_thickness_coupling_k2_percent": 0.1, "largest_shear_thickness_coupling_k2_percent": 0.2, "largest_clamped_film_e31f_C_per_m2": 0.06, "largest_harvesting_figure_GPa": 0.1, "e_C_per_m2": {"e14": 0.05, "e36": 0.06}, "d_pC_per_N": {"d14": 2.1, "d36": 2.7}, "elastic_constants_GPa": {"C11": 60.6, "C12": 37.3, "C13": 37.7, "C33": 57.7, "C44": 24.9, "C66": 23.4}}, "structure": {"cell": {"a": 6.289, "c": 12.42}, "sites": [["Mg", "4a", 0, 0, 0], ["Zn", "4b", 0, 0, 0.5], ["Te", "8d", 0.2686, 0.25, 0.125]], "relaxed_in": "r²SCAN+rVV10", "starting_structure": "a calculated one from the Alexandria database"}, "ground_state": {"method": "r²SCAN+rVV10", "program": "dft", "energy_above_hull_meV_per_atom": 16, "magnetic_order": "none"}, "notes_on_the_results": {"notes": ["The longitudinal e is largest in size along (x, y, z) = (0.58, 0.58, 0.58), at +0.07 C/m². Of that, −0.60 comes from the electrons with the atoms held, and +0.67 from the atoms' shifts.", "A plate's most nearly longitudinal thickness vibration has a coupling k² of up to 0.1%, with the plate's normal along (x, y, z) = (0.58, 0.58, 0.58). Along it, the static permittivity with the cell held is 8.7, and the stiffness against stretching is 77 GPa. A shear thickness vibration's k² is up to 0.2%, with the normal along (x, y, z) = (0.71, 0.00, 0.70). Its motion is along (x, y, z) = (0.00, 1.00, 0.00), with an e of 0.06 C/m² in size and a stiffness at zero field of 24.1 GPa. The static permittivity along that normal is 8.7.", "In a film that its substrate holds in the plane, the transverse coefficient e₃₁,f, which is the charge on its faces for a stretch in the plane, is up to 0.06 C/m² in size, with the film's normal along c. With that normal, e₃₁,f is −0.06 C/m² for a stretch along (x, y, z) = (0.71, −0.71, 0.00), against +0.06 for one across that. Of the −0.06, +0.52 comes from the electrons with the atoms held, and −0.58 from the atoms' shifts, to which the vibration at 242 cm⁻¹ (82% Mg and 18% Te, by kinetic energy) gives −0.31. The harvesting figure e₃₁,f²/ε is up to 0.1 GPa, with the normal along c, where the film's relative permittivity is 8.7.", "In size, the largest longitudinal d is 1.3 pC/N, along (x, y, z) = (0.58, 0.58, 0.58). The largest voltage coefficient g of a plate with electrodes on its faces, which is d over the free crystal's permittivity, both along its normal, is 17.5 mV m/N, along (x, y, z) = (0.58, 0.58, 0.58). The largest shear coefficient of any cut is 2.7 pC/N in size, with the field along c, and the shear in the plane normal to the field. The crystal isn't polar, so an equal pressure on all sides gives no polarisation.", "No total e here reaches 0.1 C/m², and two programs' values can differ by 0.02 C/m², so e and the figures that follow from it are rough."]}, "run_times": {"this_property": ["r²SCAN+rVV10 finite-difference Γ-point phonons with their ground state (8 atoms, 75 k-points): 37 s on 16 vCPUs (AMD EPYC).", "r²SCAN DFPT permittivity and Born charges with their ground state (8 atoms, 75 k-points, 75-point k-mesh for the density and further k-points of its own for the field's response): 21 s on 16 vCPUs (AMD EPYC).", "r²SCAN+rVV10 single point with Berry-phase polarisation, 5 runs (8 atoms, 4×4×4 k-mesh): 36 to 74 s each on 4 vCPUs (AMD EPYC), summing to 4.9 min.", "Together these used 35 vCPU-minutes."]}}